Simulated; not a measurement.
{"conductor": "Mo (bcc)", "grain_boundary": "asymmetric 52.2° boundary (3 -4 0)/(2 -11 10) (Σ75)", "guest": "F", "series": ["One F atom in each repeat of the asymmetric 52.2° boundary (3 -4 0)/(2 -11 10) (Σ75) of Mo (bcc)"], "method_of_the_energies": "Plane-wave PAW DFT in our DFT code, at 0 K, without vibrations or spin–orbit coupling. The periodic cell has 296 atoms, and two boundaries about 16 Å apart, which an inversion makes alike. r²SCAN relaxed its atoms (to 0.015 eV/Å, on a coarser mesh, and without the program's test for saddles) and its third vector. The energies are single points on a mesh of 14 k-points in the whole zone, in a single layer along the normal, with a Gaussian smearing of 0.15 eV extrapolated to none, and with the search for lower electronic states on. Those in PBEsol and RPBE are on r²SCAN's structures, scaled evenly to each method's own bulk volume. The plane waves fade out smoothly around 570 eV in r²SCAN, 510 eV in PBEsol and 510 eV in RPBE. The segregation energy is the cost of moving the guest to the boundary from the perfect crystal, so a negative one favours the boundary. In the perfect crystal the guest has the lowest of 3 forms that r²SCAN relaxed, in holes that a learned potential proposed or in an atom's place. That cell is fixed, and has 144 sites and 64 k-points. Any of the host's atoms that are gained or lost count at the bulk's energy. The clean boundary has the same cutoffs and k-points.", "method_of_the_resistance": "Landauer transmission at zero bias between two semi-infinite perfect crystals, from plane-wave PAW DFT in our DFT code, in r²SCAN, PBEsol and LAK (the meta-GGA of Lebeda, Aschebrock and Kümmel), all on one structure. The junction's potential comes from a slab of 437 atoms, with about 15 Å or more of each crystal, k-points that span 38 Å or more, a Gaussian smearing of 0.1 eV and no search for lower electronic states. Each crystal's potential comes from a bulk run of its own. The plane waves fade out smoothly around 570 eV in r²SCAN, 510 eV in PBEsol and 570 eV in LAK. The conductance per area, G, is averaged over the electrons' energies at 300 K, with the atoms at rest, and is summed over 32 inequivalent k-points in r²SCAN, on a fixed mesh of 10×6. With G₁ and G₂ the perfect crystals' ballistic conductances, the specific resistance is 1/G − (1/G₁ + 1/G₂)/2, a formula that takes the arriving electrons' directions to be randomised. 1 fΩ m² is 10⁻¹⁵ Ω m². The junction is one boundary of the periodic cell, cut midway to the next on each side, and not relaxed again. The program's second, refined self-consistent run was left out.", "structure_found_by": "The clean boundary is the lowest that r²SCAN relaxed after a search on learned potentials. The learned potential PET-MAD relaxed one F atom in each of 250 of the boundary's holes, which gave 129 unlike sites that lie within 4 Å of its plane and beside a disturbed atom. This series takes that potential's three lowest, and others spread evenly over its ranks. This one was number 117 from the lowest, and r²SCAN relaxed it, with no annealing. The guests repeat with the cell.", "tests": "For three lone O and C atoms at such boundaries in Ru and Cu, finer meshes at the boundary changed the segregation energy by at most 0.025 eV (2.5%). A finer sum over k-points, with 15 Å of each crystal in place of 11, changed the added resistance by at most 3% of itself. Thicker grains weren't tested with a guest. Without one, grains about 1.7 times as thick changed the resistance by 7% in MoSi2, by 4% in Cu and by under 2% in seven other conductors. On 15 ordered grain boundaries in 11 conductors, 25 Å of each crystal in the slab changed the resistance by at most 0.5%. As a second code, SIESTA with TBtrans repeated 21 of our smaller general boundaries and faults in PBEsol, on the same structures and by the same formula. Of those, 9 had guests, and all were drawn at random. Our DFT code's whole resistance differed from SIESTA's by a median 0.9%, and by at most 19%.", "lab_check": "We found no usable measurement of what a known amount of an impurity adds to a boundary's resistance. On elemental metals' clean boundaries this method missed its lab check, as in earlier studies, since real polycrystals resisted up to several times as much. These energies haven't been compared with measurements.", "geometry": {"chosen": "At random, from the boundaries with unlike planes on the two sides that fit a small periodic cell, are turned by over 15° and lie over 10° from a symmetric one, leaving out those near Σ3 to Σ11. It stands for a general boundary, but isn't a draw from a real film's.", "lower grain": {"plane": "(3 -4 0)", "along_x": "[0 0 -1]"}, "upper grain": {"plane": "(2 -11 10)", "along_x": "[-1 -2 -2]"}, "disorientation_deg": 52.2, "that_smallest_equivalent_rotation's_axis_from_the_boundary's_normal_deg": 90, "sigma": 75, "largest_strain_of_either_grain_in_the_plane_percent": 0.0, "r²SCAN_lattice_constants_A": [3.151, 3.151, 3.151]}, "guests_per_nm2": 0.67, "segregation_energy_eV": {"r²SCAN": -0.27, "PBEsol": -0.21, "RPBE": -0.08}, "resistance": {"r²SCAN": {"specific_resistance_fOhm_m2": 0.993, "conductance_per_fOhm_m2": 0.5429, "perfect_crystal's_ballistic_conductance_per_fOhm_m2": {"lower grain": 1.19, "upper grain": 1.17}, "percent_of_channels_reflected": {"lower grain": 54.3, "upper grain": 53.5}, "percent_that_must_reflect_for_want_of_a_channel_at_the_same_wavevector_of_this_cell": {"lower grain": 6.0, "upper grain": 4.0}, "change_in_the_resistance_on_every_other_k_point_percent": -0.5}, "PBEsol": {"specific_resistance_fOhm_m2": 0.953, "conductance_per_fOhm_m2": 0.5633, "perfect_crystal's_ballistic_conductance_per_fOhm_m2": {"lower grain": 1.22, "upper grain": 1.21}, "percent_of_channels_reflected": {"lower grain": 54.0, "upper grain": 53.3}, "percent_that_must_reflect_for_want_of_a_channel_at_the_same_wavevector_of_this_cell": {"lower grain": 5.0, "upper grain": 4.0}, "change_in_the_resistance_on_every_other_k_point_percent": -0.5}, "LAK": {"specific_resistance_fOhm_m2": 1.04, "conductance_per_fOhm_m2": 0.5198, "perfect_crystal's_ballistic_conductance_per_fOhm_m2": {"lower grain": 1.15, "upper grain": 1.13}, "percent_of_channels_reflected": {"lower grain": 54.6, "upper grain": 53.9}, "percent_that_must_reflect_for_want_of_a_channel_at_the_same_wavevector_of_this_cell": {"lower grain": 6.0, "upper grain": 4.0}, "change_in_the_resistance_on_every_other_k_point_percent": -0.3}}, "its_range_across_methods_as_percent_of_their_mean": 9.1, "resistivity_that_one_such_boundary_across_a_line_every_10_nm_would_add_uOhm_cm": {"r²SCAN": 9.93, "PBEsol": 9.53, "LAK": 10.4}, "the_clean_boundary": {"r²SCAN_energy_J_m2": 2.03, "specific_resistance_fOhm_m2": {"r²SCAN": 0.945, "PBEsol": 0.906, "LAK": 0.999}}, "added_resistance": {"fOhm_m2": {"r²SCAN": 0.048, "PBEsol": 0.047, "LAK": 0.045}, "as_percent_of_the_clean": {"r²SCAN": 5.1, "PBEsol": 5.1, "LAK": 4.5}, "agreement": "Every method has the resistance rise.", "fOhm_m2_on_every_other_k_point": {"r²SCAN": 0.046, "PBEsol": 0.043, "LAK": 0.044}}, "the_boundary": {"about": "In r²SCAN, against the perfect crystal with as many atoms. An atom is disturbed if its dozen or so nearest neighbours lie, as a root mean square, over 0.27 Å from their places on either side. Those counts, the distances and the holes are of the host's atoms alone. A guest's neighbours reach to 1.25 times its shortest bond to another element, allowing for the atoms' sizes.", "guests": [{"height_over_the_boundary's_plane_A": -1.7, "neighbours_A": [["Mo", 2.05], ["Mo", 2.05], ["Mo", 2.08], ["Mo", 2.08]], "Voronoi_volume_A3": 11.7, "Bader_charge_e": -0.81}], "the_guest_in_the_bulk": {"sort": "in an atom's place", "neighbours_A": [["Mo", 2.16], ["Mo", 2.32], ["Mo", 2.32], ["Mo", 2.33], ["Mo", 2.34]], "Voronoi_volume_A3": 14.8, "Bader_charge_e": -0.79}, "farthest_that_a_host_atom_moved_A": 0.56, "with_the_guests": {"repeat's_area_A2": 148.9, "excess_volume_A3_per_A2": 0.28, "disturbed_atoms_per_nm2": 32.9, "thickness_of_their_layer_A": 6.5, "change_in_pairs_within_3.8_A_per_nm2": {"Mo–Mo": -8.7}, "shortest_distances_A": {"Mo–Mo": {"here": 2.39, "in_the_bulk": 2.73}}, "roomiest_hole's_distance_to_its_atoms_A": {"here": 2.25, "in_the_bulk": 1.76}}, "clean": {"repeat's_area_A2": 148.9, "excess_volume_A3_per_A2": 0.23, "disturbed_atoms_per_nm2": 31.6, "thickness_of_their_layer_A": 5.2, "change_in_pairs_within_3.8_A_per_nm2": {"Mo–Mo": -7.4}, "shortest_distances_A": {"Mo–Mo": {"here": 2.39, "in_the_bulk": 2.73}}, "roomiest_hole's_distance_to_its_atoms_A": {"here": 2.23, "in_the_bulk": 1.76}}}, "structure": {"repeat_in_the_plane_A": [[9.4523, 0.0, 0.0], [-3.1508, 15.7539, 0.0]], "lower_crystal": {"fills_the_heights_below_A": -0.158, "vectors_A": [[-3.1508, 0.0, 0.0], [0.0, -15.7539, 0.0], [1.5754, -2.2055, 0.3151]], "atoms_A": [["Mo", 4.726, 7.877, 0.0]]}, "atoms_between_A": [["Mo", 1.58, 7.875, -0.002], ["Mo", -1.575, 7.877, 0.0], ["Mo", 4.721, 7.879, 0.002], ["Mo", 0.029, 5.665, 0.297], ["Mo", 6.325, 5.674, 0.303], ["Mo", 3.17, 5.675, 0.308], ["Mo", 1.604, 3.465, 0.602], ["Mo", 4.754, 3.467, 0.609], ["Mo", 7.907, 3.461, 0.611], ["Mo", 3.163, 1.252, 0.93], ["Mo", 0.006, 1.252, 0.932], ["Mo", 6.308, 1.249, 0.936], ["Mo", 4.703, 14.813, 1.275], ["Mo", -1.593, 14.804, 1.278], ["Mo", 1.553, 14.809, 1.283], ["Mo", -0.04, 12.635, 1.58], ["Mo", 6.266, 12.629, 1.599], ["Mo", 3.112, 12.619, 1.602], ["Mo", -1.605, 10.405, 1.88], ["Mo", 1.553, 10.399, 1.887], ["Mo", 4.701, 10.408, 1.915], ["Mo", 0.012, 8.151, 2.192], ["Mo", 6.291, 8.17, 2.208], ["Mo", 3.164, 8.181, 2.226], ["Mo", 7.914, 5.972, 2.517], ["Mo", 1.617, 5.972, 2.524], ["Mo", 4.755, 5.991, 2.536], ["Mo", 6.348, 3.807, 2.801], ["Mo", 0.05, 3.794, 2.801], ["Mo", 3.199, 3.803, 2.803], ["Mo", 1.605, 1.574, 3.095], ["Mo", 4.749, 1.57, 3.114], ["Mo", 7.89, 1.566, 3.118], ["Mo", 6.241, 15.127, 3.5], ["Mo", -0.051, 15.111, 3.52], ["Mo", 3.08, 15.117, 3.526], ["Mo", 4.632, 12.985, 3.827], ["Mo", 1.475, 12.98, 3.847], ["Mo", -1.672, 12.952, 3.847], ["Mo", -0.056, 10.723, 3.897], ["Mo", 6.235, 10.733, 4.071], ["Mo", 3.084, 10.724, 4.081], ["Mo", -1.619, 8.425, 4.322], ["Mo", 1.64, 8.434, 4.394], ["Mo", 4.722, 8.496, 4.466], ["Mo", 6.388, 6.253, 4.776], ["Mo", 0.09, 6.205, 4.788], ["Mo", 3.236, 6.287, 4.8], ["Mo", 4.845, 4.134, 5.013], ["Mo", 7.996, 4.107, 5.026], ["Mo", 1.703, 4.113, 5.032], ["Mo", 0.112, 1.906, 5.186], ["Mo", 3.252, 1.911, 5.196], ["Mo", 6.371, 1.918, 5.206], ["Mo", -1.718, 15.471, 5.736], ["Mo", 4.491, 15.47, 5.855], ["F", -0.384, 10.581, 5.946], ["Mo", 1.387, 15.435, 5.965], ["Mo", 2.884, 13.282, 6.124], ["Mo", 6.018, 13.472, 6.139], ["Mo", 1.607, 11.025, 6.194], ["Mo", 4.561, 11.14, 6.208], ["Mo", -0.277, 13.425, 6.27], ["Mo", -0.072, 8.566, 6.355], ["Mo", -2.202, 11.345, 6.512], ["Mo", 6.292, 8.727, 6.518], ["Mo", 3.22, 8.757, 6.715], ["Mo", 4.942, 6.563, 7.125], ["Mo", 8.091, 6.529, 7.176], ["Mo", 1.792, 6.427, 7.244], ["Mo", 3.438, 4.322, 7.245], ["Mo", 8.181, 1.97, 7.252], ["Mo", 6.599, 4.405, 7.278], ["Mo", 0.266, 4.227, 7.282], ["Mo", 1.944, 1.962, 7.294], ["Mo", 5.098, 2.217, 7.354], ["Mo", 1.101, 8.964, 8.399], ["Mo", -1.587, 9.591, 8.46], ["Mo", 5.21, 10.29, 8.483], ["Mo", 2.646, 11.185, 8.494], ["Mo", 4.189, 13.362, 8.54], ["Mo", -0.018, 11.87, 8.567], ["Mo", 6.782, 12.576, 8.639], ["Mo", 1.515, 14.072, 8.648], ["Mo", -1.14, 14.85, 8.663], ["Mo", 5.683, 15.538, 8.776], ["Mo", 6.182, 0.444, 9.016], ["Mo", 3.467, 1.19, 9.267], ["Mo", 0.714, 2.055, 9.449], ["Mo", 7.573, 2.838, 9.483], ["Mo", 2.301, 4.238, 9.58], ["Mo", 4.953, 3.515, 9.596], ["Mo", -0.31, 5.044, 9.676], ["Mo", 3.944, 6.424, 9.722], ["Mo", 6.516, 5.739, 9.725], ["Mo", 1.393, 7.105, 10.111], ["Mo", -1.187, 7.851, 10.222], ["Mo", 5.633, 8.548, 10.253], ["Mo", 3.074, 9.338, 10.443], ["Mo", 0.447, 10.145, 10.619], ["Mo", 7.264, 10.844, 10.679], ["Mo", 4.647, 11.593, 10.721], ["Mo", 2.03, 12.355, 10.808], ["Mo", -0.62, 13.074, 10.861], ["Mo", 6.197, 13.815, 10.94], ["Mo", 3.567, 14.533, 11.022], ["Mo", 0.908, 15.233, 11.152], ["Mo", 1.402, 0.215, 11.286], ["Mo", 8.201, 0.95, 11.393], ["Mo", 5.575, 1.681, 11.507], ["Mo", 2.928, 2.418, 11.638], ["Mo", 0.295, 3.18, 11.748], ["Mo", 7.12, 3.913, 11.823], ["Mo", 4.489, 4.65, 11.898], ["Mo", 1.889, 5.365, 12.02], ["Mo", -0.74, 6.098, 12.152], ["Mo", 6.101, 6.826, 12.223], ["Mo", 3.504, 7.569, 12.347], ["Mo", 0.892, 8.311, 12.506], ["Mo", -1.73, 9.043, 12.603], ["Mo", 5.126, 9.781, 12.7], ["Mo", 2.525, 10.531, 12.813], ["Mo", -0.114, 11.284, 12.915], ["Mo", 6.709, 12.019, 13.001], ["Mo", 4.085, 12.747, 13.095], ["Mo", 1.45, 13.48, 13.188], ["Mo", -1.189, 14.217, 13.29], ["Mo", 5.621, 14.938, 13.386], ["Mo", 2.985, 15.666, 13.492], ["Mo", 3.502, 0.649, 13.604], ["Mo", 0.855, 1.378, 13.711], ["Mo", 7.672, 2.112, 13.816], ["Mo", 5.046, 2.85, 13.919], ["Mo", 2.425, 3.587, 14.025], ["Mo", -0.207, 4.324, 14.13], ["Mo", 6.618, 5.057, 14.235], ["Mo", 4.013, 5.793, 14.335], ["Mo", 1.398, 6.527, 14.457], ["Mo", -1.227, 7.264, 14.567], ["Mo", 5.61, 8.002, 14.672], ["Mo", 3.009, 8.743, 14.786], ["Mo", 0.387, 9.485, 14.897], ["Mo", 7.211, 10.221, 15.005], ["Mo", 4.595, 10.959, 15.106], ["Mo", 1.974, 11.694, 15.209], ["Mo", -0.657, 12.432, 15.31], ["Mo", 6.163, 13.164, 15.412], ["Mo", 3.532, 13.896, 15.509], ["Mo", 0.899, 14.626, 15.613], ["Mo", -1.74, 15.357, 15.718]], "upper_crystal": {"fills_the_heights_above_A": 15.771, "vectors_A": [[-9.4523, 0.0, 0.0], [3.1508, -15.7539, 0.0], [-2.6256, 0.7352, 0.105]], "atoms_A": [["Mo", 1.411, -0.397, 15.718]]}}, "run_times": ["relaxations of the guest in the boundary's holes, on the learned potential PET-MAD (296 atoms): 825 s on 32 vCPUs (Intel Xeon).", "r²SCAN relaxation of the boundary with its guest, in our DFT code (296 atoms): 970 s on 32 vCPUs (AMD EPYC).", "r²SCAN single points of the grains' perfect crystals, in our DFT code, 2 runs (1 atoms): 6 to 13 s each on one H200.", "r²SCAN relaxation of the clean boundary, in our DFT code (294 atoms): 18 s on one H200.", "relaxations of the guest in the perfect crystal's holes, on the learned potential PET-MAD (145 atoms): 76 s on 32 vCPUs (AMD EPYC).", "r²SCAN relaxation of the guest in the perfect crystal, in our DFT code, 3 runs (144 to 145 atoms): 24 to 29 s each on one H200.", "r²SCAN single point of the perfect supercell, in our DFT code, 2 runs (144 atoms): 13 to 64 s each on one H200.", "r²SCAN single point of the guest in the perfect crystal, in our DFT code (144 atoms): 110 s on one H200.", "PBEsol relaxation of the bulk, in our DFT code (1 atoms): 7 s on 16 vCPUs (AMD EPYC).", "PBEsol single point of the guest in the perfect crystal, in our DFT code (144 atoms): 56 s on one H200.", "PBEsol single point of the perfect supercell, in our DFT code (144 atoms): 38 s on one H200.", "RPBE relaxation of the bulk, in our DFT code (1 atoms): 9 s on 16 vCPUs (AMD EPYC).", "RPBE single point of the guest in the perfect crystal, in our DFT code (144 atoms): 60 s on one H200.", "RPBE single point of the perfect supercell, in our DFT code (144 atoms): 38 s on one H200.", "r²SCAN single point of the bicrystal with its guests, in our DFT code (296 atoms): 246 s on one H100.", "PBEsol single point of the bicrystal with its guests, in our DFT code (296 atoms): 112 s on one H100.", "PBEsol single points of the grains' perfect crystals, in our DFT code (1 atoms): 12 s on one H200.", "RPBE single point of the bicrystal with its guests, in our DFT code (296 atoms): 109 s on one H100.", "RPBE single points of the grains' perfect crystals, in our DFT code (1 atoms): 12 s on one H200.", "r²SCAN single point of the bicrystal, in our DFT code (294 atoms): 183 s on one H200.", "PBEsol single point of the bicrystal, in our DFT code (294 atoms): 83 s on one H200.", "RPBE single point of the bicrystal, in our DFT code (294 atoms): 97 s on one H100.", "r²SCAN transmission in our DFT code (437 atoms): 1,141 s on one H100.", "PBEsol transmission in our DFT code (437 atoms): 1,003 s on one H100.", "transmission in our DFT code, with no result as it ran out of memory: 298 s on one H100.", "LAK transmission in our DFT code, in which at least one calculation stopped for want of memory: 423 s on 32 vCPUs (Intel Xeon).", "LAK transmission in our DFT code (437 atoms): 1,347 s on one H100.", "r²SCAN transmission in our DFT code (436 atoms): 541 s on one H200.", "PBEsol transmission in our DFT code (436 atoms): 451 s on one H200.", "LAK transmission in our DFT code (436 atoms): 591 s on one H200.", "r²SCAN relaxation of the boundary with its guests taken out again, in our DFT code (294 atoms): 382 s on 32 vCPUs (AMD EPYC)."]}